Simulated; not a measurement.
{"formula": "Nb2VRu9", "space_group": "P4/mmm", "property": "relaxed structure and formation energy", "method": {"name": "r²SCAN", "program": "dft", "known_error": "On alloys and other crystals with few anions or none in our tests, it missed measured formation enthalpies by 0.05 eV per atom and volumes by 1.5% on average. Its competing phases and elements may have used any of our builds. Put on one zero, their energies agreed within 0.13 meV per atom in nine of ten, but about one magnetic run in fifty ended in another state."}, "notes": ["A learned potential took the relaxation's first steps, and DFT finished it. No distortion of lower symmetry was looked for, except any that an order of spins or orbitals brings, so the crystal may be unstable against one.", "In our tests the cohesive energies of 22 transition metals missed by 0.4 eV per atom on average, and a compound carries its elements' errors in proportion.", "The states at the Fermi level are averaged over about 0.1 eV.", "A label such as Ru1 counts that element's sites, in the structure's order.", "The formation energy is relative to bcc Nb, bcc V and hcp Ru.", "Our list of phases has no other structure of this formula, so none was compared."], "structure": {"cell": {"a": 3.841, "c": 11.517}, "sites": [["Nb", "2g", 0, 0, 0.332], ["V", "1a", 0, 0, 0], ["Ru", "1c", 0.5, 0.5, 0], ["Ru", "2e", 0, 0.5, 0.5], ["Ru", "2h", 0.5, 0.5, 0.33], ["Ru", "4i", 0, 0.5, 0.158]], "relaxed_in": "r²SCAN", "before_relaxation": {"source": "a calculated one from the Alexandria database", "space_group": "P4/mmm", "cell": {"a": 3.876, "c": 11.618}, "sites": [["Nb", "2g", 0, 0, 0.3323], ["V", "1a", 0, 0, 0], ["Ru", "1c", 0.5, 0.5, 0], ["Ru", "2e", 0, 0.5, 0.5], ["Ru", "2h", 0.5, 0.5, 0.3302], ["Ru", "4i", 0, 0.5, 0.1581]]}}, "values": {"formation_energy_eV_per_atom": -0.128, "energy_above_hull_meV_per_atom": 81, "cohesive_energy_eV_per_atom": 6.31, "band_gap_eV": 0.0, "states_at_fermi_level_per_eV_per_atom": 1.05, "unenhanced_sommerfeld_coefficient_mJ_per_K2_per_mol_of_atoms": 2.48, "density_g_per_cm3": 11.2, "volume_Å3_per_atom": 14.16, "magnetic_order": "none", "dimensions_of_bonding": 3, "is_polar": false, "nearest_neighbours_Å": {"Ru–Ru": 2.65, "V–Ru": 2.65, "Nb–Ru": 2.72}, "neighbours": {"Nb": "12 Ru (4 at 2.72, 4 at 2.73 and 4 at 2.78 Å) [cuboctahedron]", "V": "12 Ru (8 at 2.65 and 4 at 2.72 Å) [cuboctahedron]", "Ru1": "8 Ru at 2.65 Å and 4 V at 2.72 Å [cuboctahedron]", "Ru2": "8 Ru (4 at 2.72 and 4 at 2.74 Å) and 4 Nb at 2.73 Å [cuboctahedron]", "Ru3": "4 Nb at 2.72 Å and 8 Ru (4 at 2.74 and 4 at 2.76 Å) [cuboctahedron]", "Ru4": "2 V at 2.65 Å, 8 Ru (2 at 2.65, 4 at 2.72 and 2 at 2.76 Å) and 2 Nb at 2.78 Å [cuboctahedron]"}, "shortest_distances_of_other_pairs_Å": {"Nb–V": 3.82, "Nb–Nb": 3.84, "V–V": 3.84}, "lowest_mixture_of_other_formulas": [{"formula": "Nb2VRu5", "space_group": "Pbam", "share_of_atoms": 0.667, "formation_energy_eV_per_atom": -0.313, "structure_is_from": "Alexandria"}, {"formula": "Ru", "share_of_atoms": 0.333}], "energy_above_that_mixture_meV_per_atom": 81}, "notes_on_the_results": {"notes": ["The hull is built from a list of measured and predicted phases of these elements, in the same method. Most of those were relaxed by a learned potential and then loosely by DFT, which in a few left the potential's cell as it was. Where a further search of such a phase's structure and magnetic order ended lower and lowers the hull, that result counts.", "No lower state came from starting with parallel or opposed spins. The first, coarse run had moments, which died in the relaxation."]}, "run_times": {"relaxation_and_ground_state": ["The learned potential PET-OMat, first guess at the structure, which DFT may not use (12 atoms): 8 s on 4 vCPUs (Intel Xeon).", "r²SCAN single point, 22 runs (12 atoms): from 6 s (243 k-points, light settings) to 93 s (243 k-points, spin-polarised, light settings) on 4 vCPUs, summing to 11 min.", "r²SCAN relaxation, 2 runs (12 atoms, 256 k-points, spin-polarised, 5 steps): 23 to 28 s each on 16 vCPUs (Intel Xeon).", "r²SCAN single point with band energies (12 atoms, 256 k-points, bands at 126 k-points): 13 s on 16 vCPUs (Intel Xeon).", "Together these used 61 vCPU-minutes."]}}